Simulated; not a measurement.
{"formula": "Ti3FeAl3Si2", "space_group": "P-62m", "property": "magnetic ordering temperature, exchange couplings and magnons", "method": {"name": "r²SCAN linear response, with a classical Monte Carlo", "program": "The DFT code and UppASD 6.0.2"}, "notes": ["The spins are turned slightly, with all the electrons free to relax, and the energy is mapped on E = −Σ J e·e over pairs of unit vectors, so a positive J favours parallel spins.", "The Curie–Weiss temperature is much rougher than an ordering temperature, and can have the wrong sign where couplings compete.", "A coupling's neighbours are the number of such pairs that an atom of its first site has, on average.", "The remaining notes are on the crystal's structure and ground state.", "r²SCAN puts the magnetic metals Cr, Fe and Co too low in energy beside many of their compounds, so one that has been made can seem unstable, most of all where that element is among its competing phases.", "r²SCAN can give a metal moments that are too large, or that the real one lacks, and can choose the wrong order."], "caution": "Some of these results are doubtful; see the notes after them.", "structure": {"cell": {"a": 6.407, "c": 3.725}, "sites": [["Ti", "3f", 0.3956, 0, 0], ["Fe", "1a", 0, 0, 0], ["Al", "3g", 0.7562, 0, 0.5], ["Si", "2d", "1/3", "2/3", 0.5]], "relaxed_in": "r²SCAN", "starting_structure": "a calculated one from the Alexandria database"}, "values": {"neel_temperature_K": 101, "mean_field_temperature_K": 215, "curie_weiss_temperature_K": 35, "model_keeps_the_order": true, "magnon_bandwidth_meV": 104, "fastest_magnon_speed_km_per_s": 41, "mean_spins_by_hirshfeld_partitioning_μB": {"Fe": 1.14}, "chief_couplings": [{"pair": "Fe–Fe", "distance_Å": 3.73, "neighbours": 2, "spins": "opposed", "J_meV": -24.7}, {"pair": "Fe–Fe", "distance_Å": 6.41, "neighbours": 6, "spins": "parallel", "J_meV": 2.4}, {"pair": "Fe–Fe", "distance_Å": 7.41, "neighbours": 12, "spins": "opposed", "J_meV": 1.4}, {"pair": "Fe–Fe", "distance_Å": 9.83, "neighbours": 12, "spins": "parallel", "J_meV": 1.0}]}, "ground_state": {"method": "r²SCAN", "program": "dft", "energy_above_hull_meV_per_atom": 105, "magnetic_order": "antiferromagnetic"}, "notes_on_the_results": {"notes": ["In this calculation it is a metal. The moment on Ti (0.31 μB) counts as induced, and not as a spin. Induced moments are by Hirshfeld's partitioning. The spins of Fe are given the atoms' own moments, by Hirshfeld's partitioning, since the DFT code's figure for the moment that turns with each is much smaller, or of the other sign. The magnons depend on that choice, and are rough.", "All of one atom's couplings add up to: Fe +55.6 meV. In such a sum each counts as positive where it favours this order. The model fades them out between 12 and 24 Å, and each sum is of the faded ones, though the chief couplings are given whole. In the model, parallel spins lie 23 meV per spin above this order, with the structure held.", "In the model this order is stable against every small turn, so no spiral, canting or other order lies lower.", "Moments this small change their size as they turn, which the model leaves out, so the temperatures may be wrong by a factor of two or more. Couplings that oppose this order cancel 33% of those that favour it. The Monte Carlo's figure is sensitive to errors in that share.", "The magnons are from linear spin-wave theory without anisotropy. The long waves' speed in the slowest direction couldn't be settled. The higher magnons would be broadened by the electrons' spin flips. The model holds these small moments at a fixed size, so its magnons may be far off.", "The response is on a k-mesh of 448 points, with a smearing of 0.1 eV.", "A metal's distant couplings converge slowly. In our test on 142 metals of up to 16 atoms, by the force theorem, a k-mesh 1.5 times as fine, with the couplings faded out by 36 Å, changed the mean-field temperature by a median 1%. It changed those stiffnesses and magnon speeds that we would give as values by a median 3%, and one in ten by over 14%, and it reversed the order's stability against small turns in 9 of the metals.", "The remaining notes are on the crystal's structure and ground state.", "Against the structure on which the magnetic orders were first compared, the lowest one's relaxation shifts atoms by up to 0.05 Å."]}, "run_times": {"this_property": ["r²SCAN single point (18 atoms, 100 k-points, spin-polarised, light settings): 19 s on 4 vCPUs (Intel Xeon).", "r²SCAN single point with exchange couplings (18 atoms, 448 k-points, spin-polarised): 24 min on 16 vCPUs (Intel Xeon).", "UppASD, classical Heisenberg Monte Carlo temperature scan with the model's ground state and spin waves (2 spins and 438 couplings per cell, supercells of some thousands of spins): 4.3 min on 2 vCPUs (AMD EPYC).", "Together these used 6.7 vCPU-hours."]}}